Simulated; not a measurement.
{"formula": "C13H3BBr6F2N2S", "space_group": "P-1", "property": "effective masses", "method": {"name": "r²SCAN+rVV10 without spin–orbit coupling or phonons, as the bare bands' conductivity masses, averaged over each edge's carriers at 300 K", "program": "The DFT code and BoltzTraP2 26.3.1"}, "notes": ["A carrier's mass is the harmonic mean over directions.", "The distance to the next band is the least at one k-point, among the states within 0.1 eV of the edge.", "A density-of-states mass gives the effective density of states at 300 K, and can lie under the conductivity mass where a band isn't parabolic.", "Coordinates of k are in the reciprocal axes of the conventional cell."], "caution": "The crystal's structure or ground state is in some doubt; see the notes after the results.", "structure": {"cell": {"a": 9.103, "b": 10.638, "c": 10.609, "alpha": 114.9, "beta": 99.75, "gamma": 89.88}, "sites": [["C", "2i", 0.0049, 0.2564, 0.239], ["C", "2i", 0.0432, 0.1642, 0.8625], ["C", "2i", 0.0693, 0.3087, 0.908], ["C", "2i", 0.0838, 0.924, 0.2183], ["C", "2i", 0.0897, 0.0635, 0.2418], ["C", "2i", 0.1526, 0.2897, 0.3156], ["C", "2i", 0.2059, 0.1686, 0.3174], ["C", "2i", 0.2112, 0.3455, 0.9891], ["C", "2i", 0.206, 0.8225, 0.382], ["C", "2i", 0.2117, 0.874, 0.2832], ["C", "2i", 0.2696, 0.2234, 0.9922], ["C", "2i", 0.3606, 0.8824, 0.2595], ["C", "2i", 0.4602, 0.8371, 0.3395], ["H", "2i", -0.0085, 0.3754, 0.8835], ["H", "2i", 0.3155, 0.1558, 0.3653], ["H", "2i", 0.3891, 0.9168, 0.1835], ["B", "2i", 0.1905, 0.9578, 0.8787], ["N", "2i", 0.0325, 0.8801, 0.8069], ["N", "2i", 0.1684, 0.1146, 0.9167], ["S", "2i", 0.3787, 0.788, 0.4483], ["Br", "2i", 0.0422, 0.8025, 0.4581], ["Br", "2i", 0.1252, 0.6216, 0.792], ["Br", "2i", 0.2559, 0.464, 0.3979], ["Br", "2i", 0.3141, 0.5204, 0.0724], ["Br", "2i", 0.3358, 0.1791, 0.6628], ["Br", "2i", 0.4577, 0.2075, 0.0788], ["F", "2i", 0.2416, 0.9395, 0.9995], ["F", "2i", 0.2887, 0.9096, 0.7849]], "relaxed_in": "r²SCAN+rVV10", "starting_structure": "a measured one from the Crystallography Open Database"}, "values": {"electron_mass_mₑ": 19, "electron_masses_by_direction_mₑ": {"at 5° from [101]": 11, "at 11° from [110]": 29, "at 6° from [1−1−1]": 36}, "electron_density_of_states_mass_mₑ": 7.0, "effective_density_of_conduction_states_at_300_K_per_cm3": 4.6e+20, "conduction_bottom_at": "zone-boundary point k = (0.5, 0.5, −0.5)", "distance_to_the_next_conduction_band_eV": 0.09, "hole_mass_mₑ": 4.1, "hole_masses_by_direction_mₑ": {"at 22° from the normal to the ac plane": 2.2, "at 14° from [10−1]": 3.9, "at 18° from [101]": 48}, "hole_density_of_states_mass_mₑ": 5.7, "effective_density_of_valence_states_at_300_K_per_cm3": 3.5e+20, "valence_top_at": "zone-boundary point k = (0.5, 0, −0.5)", "distance_to_the_next_valence_band_eV": 0.11}, "ground_state": {"method": "r²SCAN+rVV10", "program": "dft", "energy_above_hull_meV_per_atom": 268, "magnetic_order": "none"}, "notes_on_the_results": {"notes": ["The remaining notes are on the crystal's structure and ground state.", "In our tests on crystals of molecules, so narrow a gap in r²SCAN+rVV10 was typically 25 to 40% narrower than HSE06's, which may itself be too narrow."], "on_the_method": {"known_error": "We have no test on crystals of molecules or on bands as narrow as its electrons' and holes', whose masses depend strongly on the functional, and whose real carriers often hop as small polarons."}}, "run_times": {"this_property": ["r²SCAN+rVV10 single point with band energies, 6 runs (56 atoms, 12 k-points): from 23 s (bands at 1 k-point) to 3.5 min (bands at 320 k-points) on 16 vCPUs (Intel Xeon), summing to 11 min.", "BoltzTraP2, band interpolation and Boltzmann transport (56 atoms, 5 bands, 426 irreducible k-points): 2 s on 4 vCPUs (Intel Xeon).", "Together these used 3.0 vCPU-hours."]}}